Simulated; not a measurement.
{"formula": "SbI3", "space_group": "R-3", "property": "the gap's shift by zero-point motion and by warming, and its slope", "method": {"name": "the gap with temperature, starting from the crystal as relaxed in r²SCAN+rVV10", "program": "VASP 6.6.1; our DFT code; the learned potential PET-OMAD; the learned potential PET-MAD", "settings": {"functional": "r2SCAN"}, "run_in": "r²SCAN", "in_general": "Second-order perturbation theory (Allen, Heine and Cardona, non-adiabatic) shifts the ground state's band edges by PBEsol's or r²SCAN's harmonic phonons, corrected for long polar waves. Thermal expansion comes from a learned potential, which relaxes the crystal itself, and its effect from the ground state's method. Anharmonicity, spin–orbit coupling and excitons are omitted. PBE's zero-point shifts mostly lie within 25% of measured ones (Miglio and others, 2020), and slopes are usually too gentle. A run that names no functional takes r²SCAN where the tool allows that for the crystal, and otherwise PBEsol. In our tests on 15 crystals, r²SCAN's zero-point shifts were 40% over measured ones at the median. PBEsol's shifts are ABINIT's or Quantum ESPRESSO 7.5's, with our own pseudopotentials. r²SCAN's are VASP's, from displaced supercells. Our scripts join the sums and work out α, the expansion, supercells' force constants and, outside ABINIT, the longest waves."}, "values": {"zero-point_shift_of_the_gap_with_r²SCAN's_phonons_in_meV": null, "shift_of_the_gap_at_300_K_from_the_static_crystal's_with_r²SCAN's_phonons_in_meV": null, "change_of_the_gap_with_temperature_near_300_K_with_r²SCAN's_phonons_in_meV/K": null, "change_of_the_gap_with_temperature_near_300_K_at_a_fixed_lattice_with_r²SCAN's_phonons_in_meV/K": -1.321, "zero-point_shift_of_the_gap_at_a_fixed_lattice_with_r²SCAN's_phonons_in_meV": -182, "shift_of_the_gap_at_300_K_at_a_fixed_lattice_with_r²SCAN's_phonons_in_meV": -504, "band_gap_at_300_K_with_r²SCAN's_phonons_in_eV": null, "Fröhlich_coupling_α_of_the_more_strongly_coupled_carrier_with_r²SCAN's_phonons": 4.6}, "structure": {"cell": {"a": 7.423, "c": 20.701}, "sites": [["Sb", "6c", 0, 0, 0.1683], ["I", "18f", 0.0057, 0.3366, 0.919]], "relaxed_in": "r²SCAN+rVV10", "starting_structure": "a measured one from the Crystallography Open Database"}, "notes_on_the_results": {"notes": ["The gap with temperature, by the non-adiabatic theory of Allen, Heine and Cardona in VASP, with r²SCAN's electrons and harmonic phonons in the ground state's own cell. Between the ground state's band edges this calculation has a gap of 2.27 eV.", "At a fixed lattice, zero-point motion moves the valence edge (at a point near k = (0, 0.05, 1.12)) by +95 meV and the conduction edge (at a point near k = (0.16, 0.15, 0.24)) by −87, and so the gap by −182. At 300 K these are +173, −331 and −504 meV.", "For comparison, the long-range field of polar phonons alone would bind a hole by 83 meV (α = 4.6, with ⟨√m⟩² = 4.1 electron masses), and an electron by 32 meV (α = 1.8, with ⟨√m⟩² = 0.65 electron masses). That is Fröhlich's αħω, with ε∞ = 6.8, ε₀ = 16.3 and a mean polar phonon of 18 meV. The Born charges and ε∞ are by perturbation theory in our DFT code, with r²SCAN.", "The phonons' mean energy is 10 meV. The atoms' root mean square displacements along one axis at 0 and 300 K are, in pm: Sb 4.6 and 16.3; I 5.0 and 17.3.", "The crystal distorts, or has imaginary modes at rest or under a slight strain, in the learned potential PET-OMAD, which relaxes the structure in place of DFT. The thermal expansion is left out, since in the learned potential PET-MAD, which relaxes the structure in place of DFT, some modes change so steeply with strain that the approximation fails by 300 K, as it does near a soft mode or in a very anharmonic crystal. Taken at face value it gives a mean linear coefficient of 45.2 × 10⁻⁶/K.", "Without the expansion there are no totals. At a fixed lattice, the gap changes by −1.321 meV/K near 300 K.", "The phonons were calculated in one supercell, of 64 atoms and with one wave vector for its electrons, and interpolated to a mesh of 12×12×12, with a correction for longer polar waves. Halving that mesh moves the shifts at 0 and 300 K by 6 and 11 meV, and the slope by 0.07 meV/K. Another valley lies close to the conduction edge, and may shift differently. The sum's broadening, of 20 meV, makes the polar phonons' part of the slope a tenth or two too steep. The conduction edge's shift was taken 0.08 Å⁻¹ from it, at the nearest point that the sums' meshes hold, which makes it less sure. A few long sound waves come out imaginary or next to zero from the interpolation, and the imaginary ones are left out. Spin–orbit coupling is left out, which with Sb and I can change an edge and its shift."]}, "run_times": {"this_calculation": ["Our DFT code, r²SCAN single point (8 atoms, 4×4×4 k-mesh): 5 s on 4 vCPUs (AMD EPYC).", "Our DFT code, r²SCAN DFPT permittivity and Born charges with their ground state (8 atoms, 4×4×4 k-mesh, 6×6×6 k-mesh for the field's response in a reduced basis): 4.5 min on 16 vCPUs (AMD EPYC).", "The learned potential PET-OMAD, relaxation, and quasi-harmonic phonons in supercells (8-atom unit cell): 2.5 min on 4 vCPUs (AMD EPYC).", "The learned potential PET-MAD, relaxation, and quasi-harmonic phonons in supercells (8-atom unit cell): 3.2 min on 4 vCPUs (AMD EPYC).", "Our DFT code, r²SCAN+rVV10 single point with band energies, 4 runs (8 atoms, 3×3×3 k-mesh): from 10 s to 14 s (both of those: bands at 7 k-points) on 4 vCPUs (AMD EPYC), summing to 52 s."]}}